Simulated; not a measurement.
{"formula": "Sr2Si5N8", "space_group": "Pmn2_1", "property": "relaxed structure and ground state", "method": {"name": "PBEsol", "program": "VASP 6.6.1", "in_general": "The crystal is relaxed with density functional theory in VASP, a plane-wave PAW code, using PBEsol, a GGA functional, with spin. DFT starts from a learned potential's guess (PET-MAD or PET-OMat) where that lies near the starting structure, and from the starting structure too where the guess goes far. A few collinear magnetic orders are tried wherever a moment survives, and the relaxation keeps the starting symmetry unless such an order lowers it. All this is at 0 K, for perfectly ordered crystals, without zero-point energy, spin–orbit coupling, a Hubbard U or long-range dispersion forces. VASP gives the energies, forces and stresses, and our own optimiser moves the atoms and the cell, with the stress corrected for the finite cutoff."}, "structure": {"cell": {"a": 5.706, "b": 6.835, "c": 9.341}, "sites": [["Sr", "2a", 0, 0.1166, 0], ["Sr", "2a", 0, 0.1271, 0.3687], ["Si", "2a", 0, 0.5802, 0.9076], ["Si", "2a", 0, 0.5984, 0.4663], ["Si", "2a", 0, 0.9453, 0.6911], ["Si", "4b", 0.2478, 0.6677, 0.1855], ["N", "2a", 0, 0.4131, 0.5948], ["N", "2a", 0, 0.5724, 0.0971], ["N", "2a", 0, 0.8111, 0.848], ["N", "2a", 0, 0.8272, 0.5291], ["N", "4b", 0.25, 0.0856, 0.6969], ["N", "4b", 0.2496, 0.5562, 0.3574]], "relaxed_in": "PBEsol", "starting_structure": "a calculated one from the Materials Project", "before_relaxation": {"space_group": "Pmn2_1", "cell": {"a": 5.708, "b": 6.839, "c": 9.331}, "sites": [["Sr", "2a", 0, 0.1175, 0], ["Sr", "2a", 0, 0.1288, 0.3683], ["Si", "2a", 0, 0.5801, 0.907], ["Si", "2a", 0, 0.5981, 0.4662], ["Si", "2a", 0, 0.9453, 0.6907], ["Si", "4b", 0.2483, 0.6672, 0.1852], ["N", "2a", 0, 0.4141, 0.5949], ["N", "2a", 0, 0.5747, 0.0964], ["N", "2a", 0, 0.8091, 0.8459], ["N", "2a", 0, 0.8251, 0.5301], ["N", "4b", 0.247, 0.0873, 0.6963], ["N", "4b", 0.2494, 0.5559, 0.3571]]}}, "values": {"volume_Å3_per_atom": 12.14, "density_g_per_cm3": 3.9, "formation_energy_eV_per_atom": -1.319, "band_gap_eV": 3.16, "least_direct_gap_eV": 3.19, "magnetic_order": "none"}, "notes_on_the_results": {"notes": ["Relaxed Sr₂Si₅N₈: space group Pmn2_1, 30 atoms in the primitive cell, 12.14 Å³ per atom, 3.90 g/cm³", "Neighbours: Sr1 has 10 N at 2.52 to 3.24 Å and 1 Si at 3.11 Å [1 more N at 3.83 Å]. Sr2 has 8 N (6 at 2.54 to 2.89 and 2 at 3.26 Å) and 4 Si (1 at 3.26, 2 at 3.34 and 1 at 3.35 Å) [2 more N at 3.39 Å]. Si1, Si2 and Si3 have 4 N at 1.67 to 1.77 Å [SiN₄ tetrahedron, angles 104 to 120°]. Si4 has 4 N (1 at 1.69, 2 at 1.76 and 1 at 1.78 Å) [SiN₄ tetrahedron, angles 106 to 114°]. N1 has 3 Si (1 at 1.75 and 2 at 1.76 Å) and 1 Sr at 2.88 Å. N2 has 3 Si (2 at 1.76 and 1 at 1.77 Å) and 1 Sr at 3.24 Å. N3 and N4 have 2 Si at 1.67 to 1.73 Å (139 to 141° apart) and 3 Sr (1 at 2.52 to 2.54 and 2 at 2.89 Å). N5 has 2 Si at 1.69 and 1.72 Å (124° apart) and 3 Sr (1 at 2.59, 1 at 2.71 and 1 at 3.18 Å). N6 has 3 Si (2 at 1.77 and 1 at 1.78 Å) and 2 Sr at 2.97 and 3.26 Å. The shortest Si–Si distance is 2.83 Å and Sr–Sr 3.45 Å.", "Formation energy: −1.319 eV per atom, from fcc Sr (space group Fm-3m), Si (space group Fd-3m) and N₂ molecules.", "Magnetism: no moments survive from a start with parallel spins.", "Band gap (PBEsol): 3.16 eV, indirect, from a point near k = (0, 0.2, 0) to Γ. At their nearest, the two edges' k-points lie 0.18 Å⁻¹ apart. The least direct gap is 3.19 eV, at Γ. Here k is in the reciprocal axes of the conventional cell."]}, "run_times": {"this_calculation": ["VASP, PBEsol single point, 2 runs (30 atoms): 89 s (18 k-points, spin-polarised, light settings) and 2.2 min (72 k-points) on 32 vCPUs.", "The learned potential PET-OMat, finite-difference Hessian to precondition DFT's relaxation (30 atoms): 16 s on 4 vCPUs (AMD EPYC).", "VASP, PBEsol relaxation (30 atoms, 18 k-points, 3 steps): 2.6 min on 32 vCPUs (AMD EPYC).", "VASP, PBEsol single point with band energies (30 atoms, 36 k-points, bands at 67 k-points): 3.7 min on 32 vCPUs (AMD EPYC).", "Together these used 5.4 vCPU-hours."]}}